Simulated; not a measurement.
{"formula": "Pd8Pt2Zn", "space_group": "C2/m", "property": "electric field gradients and quadrupole couplings", "method": {"name": "r²SCAN", "program": "our DFT code", "known_error": "These runs use our DFT code's usual PAW data, as the ground state did."}, "notes": ["The gradients are for atoms at rest. Vzz is the tensor's principal value of largest size. A coupling is the size of eQVzz/h, for the isotope's tabulated quadrupole moment Q (Stone, IAEA, INDC(NDS)-0833, 2021). A site's number counts its element's sites in the structure's order.", "Spin–orbit coupling is left out, which can move the gradients at and beside Pt. In our tests it moved some heavy elements' by next to nothing, and Bi's in Bi₂Se₃ by over half.", "We haven't compared a gradient at Pt with measurement, so the known error doesn't cover it.", "The gradients are those of the magnetic state, whose order, uneven filling of the orbitals or slight distortion can give a site a gradient or an asymmetry that the structure's symmetry forbids. Where it makes a site's atoms differ, the largest is given. An NQR line leaves out the hyperfine field of that order, which would split it."], "caution": "Some of these results are doubtful; see the notes after them.", "values": {"sites": {"Pd1": {"Vzz_1e21_V_per_m2": -2.27, "asymmetry": 0.63, "isotope": "105Pd", "quadrupole_coupling_size_MHz": 36.3, "highest_NQR_line_MHz": 10.2}, "Pd2": {"Vzz_1e21_V_per_m2": -0.9, "asymmetry": 0.4, "isotope": "105Pd", "quadrupole_coupling_size_MHz": 14.3, "highest_NQR_line_MHz": 4.18}, "Pd3": {"Vzz_1e21_V_per_m2": -1.26, "asymmetry": 0.93, "isotope": "105Pd", "quadrupole_coupling_size_MHz": 20.2, "highest_NQR_line_MHz": 5.39}, "Pd4": {"Vzz_1e21_V_per_m2": 1.15, "asymmetry": 0.77, "isotope": "105Pd", "quadrupole_coupling_size_MHz": 18.4, "highest_NQR_line_MHz": 5.05}, "Pt": {"Vzz_1e21_V_per_m2": -3.79, "asymmetry": 0.11, "Vzz_axis": "at 83° to its shortest bond (to Pt)"}, "Zn": {"Vzz_1e21_V_per_m2": 0.4, "asymmetry": 0.38, "isotope": "67Zn", "quadrupole_coupling_size_MHz": 1.17, "highest_NQR_line_MHz": 0.342}}}, "structure": {"cell": {"a": 14.071, "b": 3.904, "c": 6.142, "beta": 105.07}, "sites": [["Pd", "4i", 0.0896, 0, 0.4469], ["Pd", "4i", 0.1805, 0, 0.9084], ["Pd", "4i", 0.3654, 0, 0.8237], ["Pd", "4i", 0.4561, 0, 0.2693], ["Pt", "4i", 0.2751, 0, 0.3673], ["Zn", "2a", 0, 0, 0]], "relaxed_in": "r²SCAN", "starting_structure": "a guess, made by putting other elements into another crystal's structure, and relaxing or resizing it with learned potentials"}, "ground_state": {"method": "r²SCAN", "program": "our DFT code", "energy_above_hull_meV_per_atom": 7, "magnetic_order": "ferromagnetic", "kind_of_order_is_decided_in_this_method": false}, "notes_on_the_results": {"notes": ["By Löwdin's projections in our DFT code, Pt's d orbitals hold 8.98 electrons, and dxy + dx²−y² − (dxz + dyz)/2 − dz² is −0.07, with z along the axis of Vzz. These counts move charge from anions to cations, so they compare only between sites with like neighbours, and to about 0.03 electron. A positive imbalance makes Vzz more positive, but uneven p orbitals, which aren't counted, often outweigh it.", "The gradient at Pd1, Pd2, Pd3, Pd4 and Pt is what is left of large parts that cancel. In our repeats of gradients over 0.3 × 10²¹ V/m² that passed our other checks, our DFT code's and VASP's sizes differed by over a quarter at 3 of 36 sites of Pd.", "At Pd1, Pd2, Pd3, Pd4 and Zn, a coarser mesh of k-points may change the gradient by up to a quarter, or by 0.04 × 10²¹ V/m² where it is small.", "Where the asymmetry is near 1, Vzz's sign and axis say little.", "The remaining notes are on the crystal's structure and ground state.", "The magnetic order is undecided, since the lowest states are too close to rank with confidence. DFT often gives a metal weak moments that the real one lacks, so this one's may not be real.", "The moments vanish in a run with spin–orbit coupling, so the magnetic order that is given may exist only without it."]}, "run_times": {"this_property": ["Our DFT code, r²SCAN single point with electric field gradients (11 atoms, 1,280 k-points, spin-polarised): 2.1 min on 16 vCPUs (Intel Xeon).", "Our DFT code, r²SCAN single point with electric field gradients on a coarser k-mesh as a check (11 atoms, 600 k-points, spin-polarised): 2.2 min on 16 vCPUs (Intel Xeon).", "Our DFT code, r²SCAN single point (11 atoms, 600 k-points, spin-polarised): 1.7 min on 16 vCPUs (AMD EPYC).", "Together these used 95 vCPU-minutes."]}}